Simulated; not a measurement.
{"formula": "Y3Bi5O12", "space_group": "I-43m", "property": "Pockels effect", "method": {"name": "r²SCAN perturbation theory for χ⁽²⁾, the Raman tensors, the Born charges and the vibrations at Γ, in a clamped cell at 0 K and at low optical frequency", "program": "The DFT code, with our own scripts for combining those by Veithen, Gonze and Ghosez's formula", "known_error": "In our tests on ten bulk crystals with gaps over 1.5 eV in r²SCAN, a main entry was typically 16% from the measured one and 0.6 to 1.3 times it, but three or four times off against films of AlN and GaN, and other entries were rougher."}, "notes": ["r is in Voigt's notation, with x, y and z along a, b and c. Symmetry gives the entries that aren't listed, and all change sign in the inverted crystal.", "Each largest value is over all polarisations of the light and directions of the field. The field's sense, which isn't given, is the one that makes r positive, and its parts' signs follow that.", "A field E changes the refractive index n by −n³rE/2.", "A direction in square brackets is a lattice vector's.", "The tests that give the known error had no compound of Bi.", "The values leave out spin–orbit coupling.", "The remaining notes are on the crystal's structure and ground state.", "With spin–orbit coupling a gap in r²SCAN is usually too narrow, so it needn't be nearer the real one than the gap without."], "caution": "The crystal's structure or ground state is in some doubt; see the notes after the results.", "values": {"largest_r_pm_per_V": 2.28, "largest_n3r_pm_per_V": 24.4, "largest_n3r_over_the_permittivity_along_the_field_pm_per_V": 1.34, "of_the_largest_r": {"light_polarised": "along [111]", "field": "along [111]", "electrons_part_pm_per_V": 0.75, "ions_part_pm_per_V": 1.53, "clamped_permittivity_along_the_field": 18.2, "vibrations_that_give_most": [{"frequency_cm-1": 413, "part_pm_per_V": 0.9, "kinetic_energy": "93% on O"}, {"frequency_cm-1": 151, "part_pm_per_V": 0.81, "kinetic_energy": "35% on Y, 33% on Bi and 32% on O"}, {"frequency_cm-1": 98, "part_pm_per_V": 0.5, "kinetic_energy": "89% on Bi"}]}, "r_pm_per_V": {"r41": -1.97}, "electrons_parts_pm_per_V": {"r41": -0.65}, "ions_parts_pm_per_V": {"r41": -1.32}, "refractive_index": 2.205}, "structure": {"cell": {"a": 10.988}, "sites": [["Y", "12d", 0.25, 0.5, 0], ["Bi", "8c", 0.2387, 0.2387, 0.2387], ["Bi", "12e", 0.282, 0, 0], ["O", "24g", 0.1052, 0.1052, 0.3976], ["O", "24g", 0.1379, 0.1379, 0.6541]], "relaxed_in": "r²SCAN", "starting_structure": "a guess, made by putting other elements into another crystal's structure, and relaxing or resizing it with learned potentials"}, "ground_state": {"method": "r²SCAN", "program": "dft", "energy_above_hull_meV_per_atom": 0, "magnetic_order": "none"}, "notes_on_the_results": {"notes": ["The electrons' response keeps r²SCAN's own gap, which is about 3.3 eV on its k-mesh, though a mesh can miss the band edges. The cell is clamped, as above its acoustic resonances, so the part that a piezoelectric strain adds is left out.", "The product n³r is largest for about the same light and field as r.", "The ratio of n³r to the clamped permittivity along the field is largest for about the same light and field as r.", "The remaining notes are on the crystal's structure and ground state.", "The ground state's band edges weren't searched for again with spin–orbit coupling, so its gap with that may be too wide.", "Without spin–orbit coupling, a wide gap in r²SCAN of an oxide of Bi is typically within about 10% of the measured edge of absorption."]}, "run_times": {"this_property": ["r²SCAN DFPT Raman tensors and χ⁽²⁾ with their ground state (40 atoms, 2×2×2 k-mesh, further k-points of its own for the field's response): 2.2 min on 16 vCPUs (AMD EPYC).", "r²SCAN DFPT Γ-point phonons, permittivity and Born charges with their ground state (40 atoms, 3×3×3 k-mesh, further k-points of its own for the field's response): 2.3 min on 16 vCPUs (AMD EPYC).", "Together these used 73 vCPU-minutes."]}}